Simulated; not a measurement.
{"formula": "PbO", "space_group": "Cmce", "property": "band gap under pressure", "method": {"name": "r²SCAN+rVV10, from cells of slightly less and more volume with the shape and atoms relaxed, at 0 K", "program": "dft", "known_error": "In our tests of r²SCAN on nine mostly stiff crystals without moments, the gap's dE/d ln V was on average 1.0 eV from the measured one and its dE/dP 7 meV per GPa, though a soft crystal's error per GPa can be many times that."}, "notes": ["Its molecules, chains or layers are only weakly bound to one another, so the modulus, and any slope per GPa, is rough.", "The slopes leave out spin–orbit coupling, which can change them.", "The remaining notes are on the crystal's structure and ground state.", "The gap in r²SCAN+rVV10 is typically 20 to 30% too narrow, by our tests.", "With spin–orbit coupling a gap in r²SCAN+rVV10 is usually too narrow, so it needn't be nearer the real one than the gap without."], "caution": "Some of these results are doubtful; see the notes after them.", "values": {"gap_slope_with_pressure_meV_per_GPa": -57.9, "gap_slope_with_log_volume_eV": 1.67, "least_direct_gap_slope_with_log_volume_eV": 2.8, "hydrostatic_bulk_modulus_GPa": 28.8}, "measured": ["Measured on PbO (phase not stated): bulk modulus 23.1 GPa."], "structure": {"cell": {"a": 4.867, "b": 5.093, "c": 12.068}, "sites": [["Pb", "8f", 0, 0.2405, 0.1352], ["O", "8f", 0, 0.1819, 0.3175]], "relaxed_in": "r²SCAN+rVV10", "starting_structure": "a calculated one from the Open Quantum Materials Database"}, "ground_state": {"method": "r²SCAN+rVV10", "program": "dft", "energy_above_hull_meV_per_atom": 35, "band_gap_eV": 2.05, "band_gap_with_spin_orbit_eV": 1.94, "magnetic_order": "none"}, "notes_on_the_results": {"notes": ["With 2% less and more volume (steps of 0.02 in ln V), and the shape and atoms relaxed, the pressure changes by +0.63 and −0.52 GPa, which is a bulk modulus of 28.8 GPa. Each 1% of volume changes a by 0.05%, b by 0.33% and c by 0.63%.", "The r²SCAN+rVV10 gap changes by −31 meV when squeezed and by +35 meV when stretched, so dE/d ln V is 1.67 eV and dE/dP is −57.9 meV per GPa.", "The least direct gap changes by −56 meV when squeezed and by +56 meV when stretched, so its dE/d ln V is 2.80 eV and its dE/dP is −97.2 meV per GPa.", "Its elastic constants didn't settle whether the structure is mechanically stable, and these results are for it with its symmetry kept.", "The remaining notes are on the crystal's structure and ground state.", "The crystal lies 35 meV per atom above another structure of this formula, a measured one (COD 9012701) in space group P4/nmm."]}, "run_times": {"this_property": ["r²SCAN+rVV10 relaxation in a fixed cell, 6 runs (8 atoms, 256 k-points): from 4 s (1 step) to 26 s (4 steps) on 16 vCPUs (Intel Xeon), summing to 67 s.", "r²SCAN+rVV10 single point with band energies, 3 runs (8 atoms, 64 k-points, bands at 36 k-points): 12 to 13 s each on 4 vCPUs (Intel Xeon), summing to 38 s.", "Together these used 20 vCPU-minutes."]}}